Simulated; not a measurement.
{"formula": "Y4AgAl", "space_group": "P4/mmm", "property": "magnetic ground state among collinear orders", "method": {"name": "r²SCAN", "program": "dft", "known_error": "On metals with no moment on V to Ni or in an f shell in our tests, it told rightly whether a magnet has a net moment or is an antiferromagnet in 4 of 7, gave moments to 7 of 18 that have no magnetic order, and made weak magnets' moments several times too large. Its competing phases and elements may have used any of our builds. Put on one zero, their energies agreed within 0.13 meV per atom in nine of ten, but about one magnetic run in fifty ended in another state."}, "notes": ["The moments are spins alone, and a site's is that within a sphere whose radius is about 0.4 of its atom's shortest bond.", "A label such as Y1 counts that element's sites, in the structure's order.", "r²SCAN can give a metal moments that are too large, or that the real one lacks, and can choose the wrong order."], "caution": "Some of these results are doubtful; see the notes after them.", "values": {"magnetic_order": "antiferromagnetic", "kind_of_order_is_decided_in_this_method": false, "net_moment_μB_per_formula_unit": 0.0, "site_moments_μB": {"Y1": [0.27, -0.27], "Y2": [0.3, -0.3]}, "list_of_orders": [{"order": "the ground state's order (spins opposed in none of the Y1–Y2 pairs at 3.59 Å, none of the Y2–Y2 pairs at 3.63 Å and 1/5 of the Y1–Y1 pairs at 3.64 Å)", "energy_meV_per_magnetic_atom": -2.4}, {"order": "parallel spins", "energy_meV_per_magnetic_atom": 0}, {"order": "spins opposed in none of the Y1–Y2 pairs at 3.59 Å, 1/5 of the Y2–Y2 pairs at 3.63 Å and 1/5 of the Y1–Y1 pairs at 3.64 Å", "energy_meV_per_magnetic_atom": 9.4}]}, "structure": {"cell": {"a": 3.651, "c": 12.145}, "sites": [["Y", "2g", 0, 0, 0.3523], ["Y", "2h", 0.5, 0.5, 0.1483], ["Ag", "1a", 0, 0, 0], ["Al", "1d", 0.5, 0.5, 0.5]], "relaxed_in": "r²SCAN", "starting_structure": "a calculated one from the Alexandria database"}, "ground_state": {"method": "r²SCAN", "program": "dft", "energy_above_hull_meV_per_atom": 36}, "notes_on_the_results": {"notes": ["By their coarse meshes of k-points, the list's energies can be several meV off.", "The magnetic order is undecided, since the lowest states are too close to rank with confidence. One of them has a net moment of 2.5 μB per formula unit, and the values are for another. Spins are opposed in all of the Y1–Y1 pairs at 3.59 Å and in none of the Y2–Y2 pairs at 3.60 Å.", "This is the lowest state found from 17 collinear starts. The list's distances and energies, per Y, are from rougher runs with fewer k-points, on the structure relaxed from parallel spins. With the two compared states relaxed and with the full k-points, this state lies 1.5 meV per Y below parallel spins. The list leaves out further states, from +9.6 up."]}}